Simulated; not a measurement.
{"formula": "C6H8O4Zn", "space_group": "P2/c", "property": "effective masses", "method": {"name": "r²SCAN+rVV10 without spin–orbit coupling or phonons, as the bare bands' conductivity masses, averaged over each edge's carriers at 300 K", "program": "The DFT code and BoltzTraP2 26.3.1"}, "notes": ["A carrier's mass is the harmonic mean over directions.", "The distance to the next band is the least at one k-point, among the states within 0.1 eV of the edge.", "A density-of-states mass gives the effective density of states at 300 K, and can lie under the conductivity mass where a band isn't parabolic.", "Values are capped at 50 mₑ. A heavier mass is only rough, and the interpolation's noise can make it far too light.", "Coordinates of k are in the reciprocal axes of the conventional cell.", "The remaining notes are on the crystal's structure and ground state.", "The gap in r²SCAN+rVV10 is typically 20 to 30% too narrow, by our tests."], "caution": "Some of these results are doubtful; see the notes after them.", "values": {"electron_mass_mₑ": 3.5, "electron_masses_by_direction_mₑ": {"along b": 1.4, "along c": 9.1, "along a": "over 50"}, "electron_density_of_states_mass_mₑ": 3.8, "effective_density_of_conduction_states_at_300_K_per_cm3": 1.9e+20, "conduction_bottom_at": "Γ", "distance_to_the_next_conduction_band_eV": 0.0, "hole_mass_mₑ": 5.9, "hole_masses_by_direction_mₑ": {"at 20° from [10−1]": 4.6, "along b": 5.6, "at 10° from [101]": 9.2}, "hole_density_of_states_mass_mₑ": 4.7, "effective_density_of_valence_states_at_300_K_per_cm3": 2.6e+20, "valence_top_at": "zone-boundary point k = (0, 0.5, 0)", "distance_to_the_next_valence_band_eV": 0.0}, "structure": {"cell": {"a": 15.873, "b": 4.741, "c": 9.132, "beta": 90.78}, "sites": [["Zn", "4g", 0.244, 0.0382, 0.2095], ["H", "4g", -0.0035, 0.2788, 0.8778], ["H", "4g", 0.0645, 0.2648, 0.0297], ["H", "4g", 0.0626, 0.248, 0.3083], ["H", "4g", 0.1321, 0.2802, 0.4546], ["H", "4g", 0.362, 0.4492, 0.0946], ["H", "4g", 0.4228, 0.1464, 0.1185], ["H", "4g", 0.4421, 0.4231, 0.3704], ["H", "4g", 0.5011, 0.2667, 0.8842], ["C", "4g", 0.0309, 0.4112, 0.9564], ["C", "4g", 0.0943, 0.4056, 0.3773], ["C", "4g", 0.1552, 0.4369, 0.7828], ["C", "4g", 0.3357, 0.1256, 0.9429], ["C", "4g", 0.3979, 0.2899, 0.0344], ["C", "4g", 0.4686, 0.426, 0.9493], ["O", "4g", 0.1443, 0.1751, 0.7639], ["O", "4g", 0.2167, 0.4371, 0.2245], ["O", "4g", 0.2722, 0.0116, 0.0019], ["O", "4g", 0.3468, 0.1037, 0.8066]], "relaxed_in": "r²SCAN+rVV10", "starting_structure": "a measured one from the Crystallography Open Database"}, "ground_state": {"method": "r²SCAN+rVV10", "program": "dft", "energy_above_hull_meV_per_atom": 94, "magnetic_order": "none"}, "notes_on_the_results": {"notes": ["Electrons, whose edge lies at Γ: 1.35 mₑ along b, 9.07 along c and 180 along a, with a harmonic mean of 3.50. Their density-of-states mass, with all bands and valleys, is 3.83 mₑ. At the edge's own wavevector, the next band lies 0.17 eV higher. Among the states within 0.1 eV of the edge, that vertical distance falls to zero."], "on_the_method": {"known_error": "We have no test on bands as narrow as its electrons' and holes', whose masses depend strongly on the functional, and whose real carriers often hop as small polarons."}}, "run_times": {"this_property": ["r²SCAN+rVV10 single point with band energies, 5 runs (76 atoms, 16 k-points): from 22 s (bands at 28 k-points) to 92 s (bands at 320 k-points) on 16 vCPUs (AMD EPYC), summing to 5.1 min.", "BoltzTraP2, band interpolation and Boltzmann transport (76 atoms, 18 bands, 429 irreducible k-points): 6 s on 4 vCPUs (AMD EPYC).", "Together these used 82 vCPU-minutes."]}}